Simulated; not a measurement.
{"formula": "CsSnCl3", "space_group": "Pm-3m", "property": "relaxed structure and ground state", "method": {"name": "r²SCAN", "program": "VASP 6.6.1", "in_general": "The crystal is relaxed with density functional theory in VASP, a plane-wave PAW code, using r²SCAN, a meta-GGA functional, with spin. DFT starts from a learned potential's guess (PET-MAD or PET-OMat) where that lies near the starting structure, and from the starting structure too where the guess goes far. A few collinear magnetic orders are tried wherever a moment survives, and the relaxation keeps the starting symmetry unless such an order lowers it. All this is at 0 K, for perfectly ordered crystals, without zero-point energy, spin–orbit coupling, a Hubbard U or long-range dispersion forces. VASP gives the energies, forces and stresses, and our own optimiser moves the atoms and the cell, with the stress corrected for the finite cutoff."}, "structure": {"cell": {"a": 5.57}, "sites": [["Cs", "1a", 0, 0, 0], ["Sn", "1b", 0.5, 0.5, 0.5], ["Cl", "3c", 0, 0.5, 0.5]], "relaxed_in": "r²SCAN", "starting_structure": "a calculated one from the Materials Project", "before_relaxation": {"space_group": "Pm-3m", "cell": {"a": 5.565}, "sites": [["Cs", "1a", 0, 0, 0], ["Sn", "1b", 0.5, 0.5, 0.5], ["Cl", "3c", 0, 0.5, 0.5]]}}, "values": {"volume_Å3_per_atom": 34.55, "density_g_per_cm3": 3.44, "formation_energy_eV_per_atom": -1.633, "cohesive_energy_eV_per_atom": 3.18, "band_gap_eV": 1.03, "least_direct_gap_eV": 1.03, "magnetic_order": "none"}, "notes_on_the_results": {"notes": ["Relaxed CsSnCl₃: space group Pm-3m, 5 atoms in the primitive cell, 34.55 Å³ per atom, 3.44 g/cm³", "Neighbours: Cs has 12 Cl at 3.94 Å [CsCl₁₂ cuboctahedron]. Sn has 6 Cl at 2.78 Å [SnCl₆ octahedron]. Cl has 2 Sn at 2.78 Å (180° apart) and 4 Cs at 3.94 Å.", "Formation energy: −1.633 eV per atom, from bcc Cs (space group Im-3m), grey Sn (space group Fd-3m) and Cl₂ molecules.", "Magnetism: no moments survive from a start with parallel spins.", "Band gap (r²SCAN): 1.03 eV, direct, at R."]}, "run_times": {"this_calculation": ["VASP, r²SCAN single point (5 atoms, 32 k-points, spin-polarised, light settings): 22 s on 4 vCPUs (AMD EPYC).", "The learned potential PET-OMat, finite-difference Hessian to precondition DFT's relaxation, 2 runs (5 atoms): 9 to 22 s each on 4 vCPUs (AMD EPYC).", "VASP, r²SCAN relaxation, 2 runs (5 atoms, 3 steps): 69 s (32 k-points) and 80 s (108 k-points) on 4 vCPUs (AMD EPYC).", "VASP, r²SCAN single point with band energies (5 atoms, 54 k-points, bands at 48 k-points): 62 s on 4 vCPUs (AMD EPYC).", "Together these used 18 vCPU-minutes."]}}